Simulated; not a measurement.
{"formula": "Rb2MgF4", "space_group": "I4/mmm", "property": "Seebeck coefficient against doping and temperature", "of": {"carriers": "holes"}, "method": {"name": "Boltzmann equation at a constant relaxation time, on r²SCAN's bands with spin–orbit coupling", "program": "The DFT code and BoltzTraP2 26.3.1", "known_error": "In our only tests with gaps over 1 eV in r²SCAN, on three oxides and TiCoSb, whose gaps reach 2.2 eV, it fell short of all 14 measured coefficients, typically by a third."}, "notes": ["BoltzTraP2 interpolated the bands from 114 k-points that symmetry leaves distinct, and misses further points near the edges by about 2 meV.", "Each mass is that of one parabolic band with as many holes and the same conductivity or Seebeck coefficient.", "The values without an axis are for grains of all orientations side by side.", "While one sign of carrier conducts, the coefficient depends on how the relaxation time changes with energy, and not on its length. The second set of values has scattering in proportion to the density of states, which in doped crystals missed measurements by more, nearly always falling short, and sometimes had the wrong sign.", "Doping only moves the Fermi level in the static crystal's bands, which is crude at 10²¹ per cm³. Phonon drag and polarons are left out, and whether the crystal can be so doped or so heated isn't calculated.", "The remaining notes are on the crystal's structure and ground state.", "The gap of a halide in r²SCAN is typically 25 to 35% too narrow, by our tests."], "caution": "Some of these results are doubtful; see the notes after them.", "values": {"net_doping_per_cm3": [1e+18, 1e+19, 1e+20, 1e+21], "seebeck_coefficient_microvolt_per_K": {"300 K": [846, 648, 450, 257], "600 K": [926, 728, 530, 332], "900 K": [967, 769, 571, 373]}, "seebeck_coefficient_with_scattering_by_density_of_states_microvolt_per_K": {"300 K": [771, 573, 377, 198], "600 K": [899, 701, 503, 310], "900 K": [954, 756, 558, 361]}, "seebeck_coefficient_by_axis_microvolt_per_K": {"a": {"300 K": [843, 645, 448, 255], "600 K": [931, 733, 535, 338], "900 K": [974, 775, 577, 379]}, "c": {"300 K": [862, 663, 465, 268], "600 K": [887, 689, 490, 290], "900 K": [905, 707, 508, 308]}}, "conductivity_over_relaxation_time_1e18_per_ohm_m_s": {"300 K": [0.0024, 0.024, 0.23, 2.2], "600 K": [0.0018, 0.018, 0.18, 1.8], "900 K": [0.0017, 0.017, 0.17, 1.7]}, "conductivity_over_relaxation_time_by_axis_1e18_per_ohm_m_s": {"a": {"300 K": [0.0031, 0.031, 0.31, 2.9], "600 K": [0.0024, 0.024, 0.24, 2.4], "900 K": [0.0023, 0.023, 0.23, 2.3]}, "c": {"300 K": [0.00092, 0.0092, 0.091, 0.91], "600 K": [0.00065, 0.0065, 0.064, 0.63], "900 K": [0.00047, 0.0047, 0.047, 0.45]}}, "fermi_level_below_the_valence_band_top_eV": {"300 K": [-0.19, -0.13, -0.07, -0.01], "600 K": [-0.44, -0.32, -0.2, -0.08], "900 K": [-0.71, -0.53, -0.35, -0.17]}, "conductivity_mass_in_electron_masses": {"300 K": [12, 12, 12, 13], "600 K": [16, 16, 16, 16], "900 K": [17, 17, 17, 17]}, "seebeck_mass_in_electron_masses": {"300 K": [15, 15, 15, 15], "600 K": [14, 14, 14, 14], "900 K": [13, 13, 13, 13]}, "highest_power_factor_over_relaxation_time_1e10_W_per_m_K2_s": {"300 K": 15, "600 K": 20, "900 K": 23}, "doping_at_that_power_factor_per_cm3": {"300 K": 1e+21, "600 K": 1e+21, "900 K": 1e+21}, "seebeck_coefficient_at_that_power_factor_microvolt_per_K": {"300 K": 257, "600 K": 332, "900 K": 373}, "gap_of_these_bands_eV": 7.3}, "structure": {"cell": {"a": 4.052, "c": 13.791}, "sites": [["Rb", "4e", 0, 0, 0.3513], ["Mg", "2a", 0, 0, 0], ["F", "4c", 0, 0.5, 0], ["F", "4e", 0, 0, 0.1446]], "relaxed_in": "r²SCAN", "starting_structure": "a calculated one from the Materials Project"}, "ground_state": {"method": "r²SCAN", "program": "dft", "energy_above_hull_meV_per_atom": 0, "magnetic_order": "none"}, "notes_on_the_results": {"notes": ["The holes are so heavy that they may hop rather than move in bands, which the calculation assumes.", "The bands have a gap of 7.30 eV, against a gap of 7.31 eV without spin–orbit coupling.", "Within 0.3 eV of their top, the valence bands have maxima at the zone-boundary point k = (0.5, 0.5, 0) (one valley), at the zone-boundary point k = (0.5, 0.5, 0.5) (one valley, 0.03 eV lower), at a point near k = (0.31, 0, 0) (4 valleys, 0.04 eV lower), at the zone-boundary point k = (0, 0, 1) (one valley, 0.08 eV lower) and further off at other points. Here k is in the reciprocal axes of the conventional cell. Valleys with a barrier of under 15 meV between them count as one.", "The highest power factor is sought among the dopings of 10¹⁷ to 10²¹ per cm³ that give the coefficient the carriers' own sign, and leave the Fermi level within 0.5 eV of the gap. At 300, 600 and 900 K it is still rising at one of those limits."]}, "run_times": {"this_property": ["r²SCAN+SOC single point with band energies, 2 runs (7 atoms, 72 k-points): 8 s (bands at 87 k-points) and 11 s (bands at 48 k-points) on 16 vCPUs (Intel Xeon).", "r²SCAN+SOC single point with band energies (7 atoms, 72 k-points, bands at 19 k-points): 16 s on 4 vCPUs (Intel Xeon).", "BoltzTraP2, band interpolation and Boltzmann transport (7 atoms, 11 bands, 114 irreducible k-points): 7 s on 4 vCPUs (AMD EPYC).", "BoltzTraP2, band interpolation and search for valleys (7 atoms, 11 bands, 114 irreducible k-points): 4 s on 4 vCPUs (AMD EPYC).", "Together these used 6.9 vCPU-minutes."]}}